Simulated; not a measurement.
{"formula": "Y3Cu4Ga2", "space_group": "C2/m", "property": "electric field gradients and quadrupole couplings", "method": {"name": "r²SCAN", "program": "dft", "known_error": "In our tests on 74 crystals, 83 quadrupole couplings of various elements lay typically 10% from the measured ones, and within 25% four times in five, though small ones can be far off."}, "notes": ["The gradients are for atoms at rest. Vzz is the tensor's principal value of largest size. A coupling is the size of eQVzz/h, for the isotope's tabulated quadrupole moment Q (Stone, IAEA, INDC(NDS)-0833, 2021). A site's number counts its element's sites in the structure's order."], "caution": "Some of these results are doubtful; see the notes after them.", "values": {"sites": {"Y1": {"Vzz_1e21_V_per_m2": -3.43, "asymmetry": 0.23}, "Y2": {"Vzz_1e21_V_per_m2": 2.29, "asymmetry": 0.96}, "Cu1": {"Vzz_1e21_V_per_m2": 5.08, "asymmetry": 0.14, "Vzz_axis": "at 86° to its shortest bond (to Ga)", "isotope": "63Cu", "quadrupole_coupling_size_MHz": 27.0, "highest_NQR_line_MHz": 13.6}, "Cu2": {"Vzz_1e21_V_per_m2": 7.84, "asymmetry": 0.12, "Vzz_axis": "at 85° to its shortest bond (to Ga)", "isotope": "63Cu", "quadrupole_coupling_size_MHz": 41.7, "highest_NQR_line_MHz": 20.9}, "Ga": {"Vzz_1e21_V_per_m2": 9.16, "asymmetry": 0.28, "isotope": "69Ga", "quadrupole_coupling_size_MHz": 37.9, "highest_NQR_line_MHz": 19.2}}}, "structure": {"cell": {"a": 10.348, "b": 4.279, "c": 8.208, "beta": 111.88}, "sites": [["Y", "2a", 0, 0, 0], ["Y", "4i", 0.3528, 0, 0.3145], ["Cu", "4i", 0.0842, 0, 0.4152], ["Cu", "4i", 0.2768, 0, 0.9398], ["Ga", "4i", 0.3573, 0, 0.6916]], "relaxed_in": "r²SCAN", "starting_structure": "a calculated one from the Alexandria database"}, "ground_state": {"method": "r²SCAN", "program": "dft", "energy_above_hull_meV_per_atom": 27, "magnetic_order": "none"}, "notes_on_the_results": {"notes": ["By Löwdin's projections, Cu1's d orbitals hold 9.69 electrons, and dxy + dx²−y² − (dxz + dyz)/2 − dz² is −0.02, with z along the axis of Vzz; Cu2's d orbitals hold 9.70 electrons, and dxy + dx²−y² − (dxz + dyz)/2 − dz² is −0.02, with z along the axis of Vzz. These counts move charge from anions to cations, so they compare only between sites with like neighbours, and to about 0.03 electron. A positive imbalance makes Vzz more positive, but uneven p orbitals, which aren't counted, often outweigh it.", "At Y1, Y2 and Ga, a coarser mesh of k-points may change the gradient by up to a quarter, or by 0.04 × 10²¹ V/m² where it is small.", "Where the asymmetry is near 1, Vzz's sign and axis say little."]}, "run_times": {"this_property": ["r²SCAN single point with electric field gradients, 2 runs (9 atoms): 28 s (1,152 k-points) and 50 s (2,688 k-points) on 16 vCPUs (AMD EPYC).", "r²SCAN single point (9 atoms, 576 k-points): 20 s on 16 vCPUs (AMD EPYC).", "Together these used 26 vCPU-minutes."]}}